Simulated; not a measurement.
{"material": "amorphous Tm₀.₉Zn₀.₁O₁.₄₅ on Ge", "family": "amorphous insulators on silicon, germanium and other cubic channels", "design": {"channel": "Ge", "host": "Tm", "guest": "Zn", "share": 0.1, "nitrogen": 0}, "what": "band alignment of amorphous Tm₀.₉Zn₀.₁O₁.₄₅ and Ge(001), as the mean of 10 stacks", "method": "A stack is periodic, with two abrupt interfaces on Ge(001), and has no native oxide, interlayer, hydrogen or fixed charge. The insulator has just enough extra anions to take the electrons of the faces' cut bonds. The insulator was melted and quenched between the faces by the learned potential PET-MAD, with every mass set to 25 u, under restraints that keep the channel whole, its back bonds free of anions, the anions apart and the film unpolarised. Then r²SCAN relaxed it for up to about eight steps at one k-point, with the channel's inner planes held, and lined up the two sides by the potentials at their atoms. The insulator's edges are medians over 6 cells of the glass alone, which PET-MAD quenched and r²SCAN relaxed. They are from PBE0 with 1/ε∞ of exact exchange, in one snapshot of PET-MAD's zero-point and 300 K vibrations. The channel's edges are HSE06's at r²SCAN's lattice, with the valence edge raised as spin–orbit coupling raises r²SCAN's. The code is our DFT code, but for the channel's lattice and spin–orbit shift and the glass's ε∞, which are VASP's. The optical permittivity is from r²SCAN in VASP.", "check_against_measurements": {"summary": "This method failed its check, against internal photoemission from one group on 12 channels and photoemission from seven groups on silicon. Between channels, a change in the insulator's conduction edge over the channel's valence edge was 0.68 eV off (root mean square), where 0.5 was allowed and predicting no change gives 0.70. A change of insulator was 0.69 eV off for electrons, against 0.64, and 0.87 for holes, against 0.92. Without silica, both were about twice as far off as predicting no change. Against internal photoemission, the conduction edges of insulators other than silica lay 0.5 eV too low on silicon, on average, and 0.5 eV too high on germanium. Barriers for holes were 0.7 eV too high on average, and Al₂O₃'s and HfO₂'s on silicon 0.9 to 2.3 eV too high. Nine of the alloy channels weren't compared, SiGe among them. The channel's gap, which the barrier for electrons subtracts, is unchecked, as are the density, the permittivity and the bonds.", "properties": {}}, "known_limit": "Where our DFT code holds a lanthanide's 4f shell in the core, it uses pslibrary's PAW files with an added f projector. That projector was set by agreement with VASP, so a repeat in VASP isn't wholly independent.", "caveats": ["The potential feels no long-range field, and it sets where the ions near the interface end up, and so the interface's dipole. Melting eight pairs again in r²SCAN moved their mean barriers by up to 0.7 eV, and the standard errors leave that out.", "A stack has a gap if r²SCAN gives it over 0.3 eV at its one k-point. The others are averaged in, and the mean is unsound if they are the majority.", "The learned potential treated Tm as Lu. DFT has Tm with its 4f shell in the core, so the edges leave out any 4f levels.", "By our own rule, a cell is partly crystallised if its cations' strongest Bragg peak is over half a perfect crystal's. Glassy ones have 0.15 to 0.4 of it, and some lie between.", "The hybrid's gaps of these glasses can miss those of real films by about 2 eV either way. Silica's is 9.9 eV against a measured 8.9 (Afanas'ev and Stesmans, 2000)."], "percent_of_stacks_with_a_gap": 90.0, "channel_gap_ev": 0.618, "values": {"electron_barrier_ev": 2.531, "hole_barrier_ev": 2.23, "insulator_gap_ev": 5.379, "density_g_cm3": 8.772, "optical_permittivity": 3.795}, "standard_errors_of_sampling": {"electron_barrier_ev": 0.137, "hole_barrier_ev": 0.114, "insulator_gap_ev": 0.106, "density_g_cm3": 0.051, "optical_permittivity": 0.021}, "standard_deviation_between_stacks_ev": 0.321, "with_the_glass_edges_from": {"r2scan": {"electron_barrier_ev": 1.905, "hole_barrier_ev": 1.204}, "hse06": {"electron_barrier_ev": 2.242, "hole_barrier_ev": 1.896}, "dielectric_dependent_pbe0_at_rest": {"electron_barrier_ev": 2.631, "hole_barrier_ev": 2.359}}, "partly_crystallised_but_counted_with_the_rest": {"stacks": "2 of 10", "cells_of_the_glass": "0 of 6"}, "definitions": "The barrier for holes is the channel's valence edge less the insulator's, and that for electrons is the insulator's conduction edge less the channel's. By our own rule, the glass's valence edge passes over one filled level for every 20 anions, which in oxides usually puts it 0.2 to 0.7 eV under the highest, and with nitrogen can put it further. Its conduction edge passes over up to as many empty levels that are spread over fewer than ten atoms.", "run_times": ["r²SCAN and HSE06 on the channel's crystal in our DFT code (8 atoms): 44 s on 16 vCPUs (Intel Xeon).", "melt, quench and vibrations of the glass with PET-MAD, 6 runs (98 atoms): 1,172 to 2,228 s each on 4 vCPUs (AMD EPYC, Intel Xeon).", "r²SCAN relaxation of the glass in our DFT code, 6 runs (98 atoms): 175 to 570 s each on 16 vCPUs (AMD EPYC, Intel Xeon).", "levels of the glass in our DFT code, once with HSE06 and twice with dielectric-dependent PBE0, 6 runs (98 atoms): 226 to 388 s each on 16 vCPUs (AMD EPYC, Intel Xeon).", "melt and quench of the insulator on the channel with PET-MAD, 10 runs (229 atoms): 565 to 1,165 s each on 16 vCPUs (AMD EPYC, Intel Xeon).", "r²SCAN relaxation of the stack in our DFT code, 10 runs (229 atoms): 271 to 561 s each on 16 vCPUs (AMD EPYC, Intel Xeon)."]}